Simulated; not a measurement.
{"formula": "Ca2Pt2Al3Sn", "space_group": "Cm", "property": "Mössbauer parameters", "of": {"nucleus": "119Sn"}, "method": {"name": "r²SCAN", "program": "dft", "known_error": "In our tests its isomer shifts missed 27 measured ones by 0.12 mm/s on average, and its splittings were typically a quarter off, and too large for tin(II)."}, "notes": ["The parameters are for atoms at rest. Velocities are for the γ ray of 23.87 keV. The splitting has the sign of eQVzz, for the excited level's tabulated quadrupole moment Q of −132 mb (Stone, IAEA, INDC(NDS)-0833, 2021).", "The isomer shift is against CaSnO₃ or SnO₂, from the density at the nucleus by a straight line that is fitted to the measured shifts of 27 sites. How well it ranks similar crystals hasn't been tested.", "Spin–orbit coupling is left out, which can move the gradients at and beside Pt and Sn. In our tests it moved some heavy elements' by next to nothing, and Bi's in Bi₂Se₃ by over half."], "values": {"sites": {"Sn": {"isomer_shift_mm_per_s": 1.78, "quadrupole_splitting_mm_per_s": -0.74, "Vzz_1e21_V_per_m2": 8.96, "asymmetry": 0.14, "Vzz_axis": "along a"}}}, "structure": {"cell": {"a": 10.622, "b": 4.247, "c": 7.251, "beta": 90.31}, "sites": [["Ca", "2a", 0, 0, 0], ["Ca", "2a", 0.1242, 0, 0.4796], ["Pt", "2a", 0.2715, 0, 0.9847], ["Pt", "2a", 0.8404, 0, 0.4724], ["Al", "2a", 0.3941, 0, 0.2875], ["Al", "2a", 0.7199, 0, 0.1731], ["Al", "2a", 0.7239, 0, 0.7876], ["Sn", "2a", 0.425, 0, 0.6852]], "relaxed_in": "r²SCAN", "starting_structure": "a calculated one from the Open Quantum Materials Database"}, "ground_state": {"method": "r²SCAN", "program": "dft", "energy_above_hull_meV_per_atom": 60, "magnetic_order": "none"}, "notes_on_the_results": {"notes": ["By Löwdin's projections, Sn's valence shell holds 1.35 s and 2.90 p electrons, of which the p orbital along the axis of Vzz holds 0.91 electrons, and the two across it 1.00 each on average. These counts move charge from anions to cations, so they compare only between sites with like neighbours, and to about 0.03 electron. In our tests an imbalance of under 0.2 electron followed the gradient poorly. In a few test crystals an s electron was worth about +3.6 mm/s of shift, and a p electron −0.4."]}, "run_times": {"this_property": ["r²SCAN single point with electric field gradients, 2 runs (8 atoms): 22 s (1,296 k-points) and 45 s (2,520 k-points) on 16 vCPUs (AMD EPYC).", "r²SCAN single point (8 atoms, 540 k-points): 11 s on 16 vCPUs (AMD EPYC).", "Together these used 21 vCPU-minutes."]}}